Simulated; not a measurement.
{"formula": "AgMgInF6", "space_group": "P4_2nm", "property": "point defect", "of": {"defect": "Mg on In's site"}, "method": {"name": "r²SCAN supercell at one k-point, searched from several starting structures in PBEsol, corrected for its size, and set against HSE06's band edges", "program": "VASP 6.6.1, with our DFT code for the band edges and the permittivity, and pydefect 0.10.1 for the correction"}, "notes": ["Charges from +1 to −1 were calculated, in a supercell of 72 atoms whose images lie 10.1 Å apart. There, at one mean-value k-point, away from Γ, VASP relaxed nine defect structures with PBEsol, and then, with r²SCAN, the best at each charge that the defect held. A relaxation stops, often at its first step in the second functional, once it is predicted to gain under 4 meV more in the first or 8 meV in the second, and that gain is counted. One that runs out of steps may have up to 50 meV left. The size correction (after Kumagai and Oba) uses a static permittivity of 5.4 to 6.4 by axis.", "Only the nearest neighbours are listed, so longer bonds may be left out.", "The remaining notes are on the crystal's structure and ground state.", "r²SCAN puts Cu's and Ag's filled d levels too high, so such a compound's gap is typically 1 to 2 eV too narrow, and can close."], "caution": "Some of these results are doubtful; see the notes after them.", "values": {"stable_charges": null, "transition_levels": null, "formation_energy_with_fermi_level_at_valence_band_top_eV": null, "formation_energy_with_fermi_level_in_mid_gap_eV": null}, "structure": {"cell": {"a": 5.036, "c": 9.84}, "sites": [["Ag", "2a", 0, 0, 0], ["Mg", "2a", 0, 0, 0.3309], ["In", "2a", 0, 0, 0.6697], ["F", "4c", 0.1721, 0.1721, 0.4954], ["F", "4c", 0.2102, 0.2102, 0.1954], ["F", "4c", 0.2222, 0.2222, 0.8083]], "relaxed_in": "r²SCAN", "starting_structure": "a calculated one from the Alexandria database"}, "ground_state": {"method": "r²SCAN", "program": "our DFT code", "energy_above_hull_meV_per_atom": 39, "magnetic_order": "none"}, "notes_on_the_results": {"notes": ["The band edges are HSE06's, by our DFT code, 3.6 eV apart. Aligned by the mean electrostatic potential, HSE06's valence-band top lies 1.09 eV below r²SCAN's, and its conduction-band bottom 0.49 eV above r²SCAN's, whose gap is 2.03 eV with the supercell's settings. Unless it is said below, a deep level stays put while those edges move, so its depth changes by that edge's shift.", "The defect's levels aren't settled, since at a charge of +1 a run didn't finish or didn't settle.", "The study goes on without counting those runs of the defect, so none of the numbers below is settled. As the Fermi level rises through the gap, the defect's charge goes from 0 to −1. (0/−1) lies 2.00 eV above the valence-band top and 1.61 eV below the conduction-band bottom: its hole traps itself on a single Ag (one with 6 F neighbours). That comes from the closed shell's own orbital, counted from the band edge, which avoids the self-interaction that spreads such a carrier. This level moves with that edge, so HSE06's shift is no part of its depth. A missing state could only deepen the acceptor level.", "At a charge of −1, it has 6 F at 2.00 to 2.04 Å, where In had 6 F at 2.08 to 2.11 Å. At a charge of 0 the defect has the trapped hole. 81% of its orbital is on one Ag, with 6% on one F nearby. The Ag's 6 bonds to F, of 2.35 to 2.58 Å, shorten by between 0.02 and 0.35 Å.", "Formation energy, not settled: −0.59 eV with the Fermi level in mid-gap (−0.59 eV at the valence-band top and −2.20 eV at the conduction-band bottom), under the conditions of growth that favour the defect most, with chemical potentials, counted from the elements at 0 K, of −8.39 eV for Mg and −6.54 eV for In, in equilibrium with solid InF₃ from the Materials Project, solid MgF₂ from the Materials Project, solid Ag₂InF₅ from Alexandria and solid AgF₂ from the Materials Project. Under the conditions that favour it least, it costs 0.75 eV more. Where the energy is below zero, the defect would form until it had moved the Fermi level. These energies put the crystal 39 meV per atom above its competing phases of other formulas, so it is taken as level with them, which narrows the chemical potentials' range or fixes them.", "At a charge of 0 the defect can capture an electron from the conduction-band bottom, which frees 1.61 eV. Its luminescence isn't settled, since its levels aren't, so these numbers are only for information. The atoms then move, by 3.0 amu^½ Å in mass-weighted distance, and give 1.37 eV to phonons, so the emission peaks at 0.24 eV. Of that relaxation, 0.45 eV is the correction for the cell's size, mostly for the ions' polarisation beyond it. The motion and its forces are only those within the cell. By the forces that set off that motion, the phonons' mean energy is 49 meV, and so the Huang–Rhys factor is 28. That makes the band 0.61 eV wide at half its height in the cold, and 0.71 eV at 300 K. The two states' parabolas cross 0.01 eV up, which is the classical barrier to capture without light. Any error in HSE06's gap passes into these energies.", "At a charge of +1 at least one starting structure didn't settle, or rearranged the whole cell, and is left out.", "These further numbers aren't settled. A state at a charge of +1 isn't counted, since this method can't put a further, loosely held hole on the same footing as the trapped first one. If it is counted, then by r²SCAN's own states, at +1, 0 and −1, without the trapped one, (+1/0) lies 0.65 eV above the valence-band top."], "on_the_method": {"known_error": "This sort of defect wasn't checked systematically, but donors' levels deeper than 0.1 eV were 0.4 eV from measured ones on average, and anion vacancies' 0.6 eV; formation energies were 0.5 eV off for Schottky and Frenkel pairs, nearly all in halides, and a like calculation of neutral oxygen vacancies was 0.8 eV off."}}, "run_times": {"this_property": ["Our DFT code, r²SCAN single point (18 atoms, 75 k-points): 11 s on 4 vCPUs (AMD EPYC).", "Our DFT code, HSE06 single point with band energies (18 atoms, 75 k-points, bands at 1 k-point): 77 s on 16 vCPUs (AMD EPYC).", "Our DFT code, r²SCAN single point with band energies (18 atoms, 64 k-points, bands at 4 k-points): 13 s on 4 vCPUs (AMD EPYC).", "Our DFT code, r²SCAN DFPT Γ-point phonons, permittivity and Born charges with their ground state (18 atoms, 64 k-points, further k-points of its own for the field's response): 54 s on 16 vCPUs (AMD EPYC).", "pydefect, finite-size charge corrections, 13 runs: 2 to 4 s each on 4 vCPUs (AMD EPYC), summing to 33 s.", "Its runs, timed or not, include those on the perfect crystal, and any on an element, but not those behind its hull of competing phases."]}}